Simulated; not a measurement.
{"formula": "MnCuZnGa", "space_group": "F-43m", "property": "relaxed structure and formation energy", "method": {"name": "r²SCAN", "program": "dft", "known_error": "On magnetic metals in our tests, it missed measured formation enthalpies by 0.08 eV per atom and volumes by 2% on average. Its competing phases and elements may have used any of our builds. Put on one zero, their energies agreed within 0.13 meV per atom in nine of ten, but about one magnetic run in fifty ended in another state."}, "notes": ["A learned potential took the relaxation's first steps, and DFT finished it. No distortion of lower symmetry was looked for, except any that an order of spins or orbitals brings, so the crystal may be unstable against one.", "The hull is built from a list of measured and predicted phases of these elements, in the same method. Most of those were relaxed by a learned potential and then loosely by DFT, which in a few left the potential's cell as it was.", "In our tests the cohesive energies of 22 transition metals missed by 0.4 eV per atom on average, and a compound carries its elements' errors in proportion.", "The states at the Fermi level are averaged over about 0.1 eV.", "Our list of phases has no other structure of this formula, so none was compared.", "r²SCAN can give a metal moments that are too large, or that the real one lacks, and can choose the wrong order."], "structure": {"cell": {"a": 6.002}, "sites": [["Mn", "4a", 0, 0, 0], ["Cu", "4b", 0.5, 0.5, 0.5], ["Zn", "4c", 0.25, 0.25, 0.25], ["Ga", "4d", 0.75, 0.75, 0.75]], "relaxed_in": "r²SCAN", "before_relaxation": {"source": "a calculated one from the Open Quantum Materials Database", "space_group": "F-43m", "cell": {"a": 6.007}, "sites": [["Mn", "4a", 0, 0, 0], ["Cu", "4b", 0.5, 0.5, 0.5], ["Zn", "4c", 0.25, 0.25, 0.25], ["Ga", "4d", 0.75, 0.75, 0.75]]}}, "values": {"formation_energy_eV_per_atom": -0.096, "energy_above_hull_meV_per_atom": 82, "cohesive_energy_eV_per_atom": 2.95, "band_gap_eV": 0.0, "states_at_fermi_level_per_eV_per_atom": 0.39, "unenhanced_sommerfeld_coefficient_mJ_per_K2_per_mol_of_atoms": 0.92, "density_g_per_cm3": 7.79, "volume_Å3_per_atom": 13.51, "magnetic_order": "ferromagnetic", "kind_of_order_is_decided_in_this_method": true, "net_moment_μB_per_formula_unit": 3.65, "dimensions_of_bonding": 3, "is_polar": false, "nearest_neighbours_Å": {"Cu–Zn": 2.6, "Mn–Ga": 2.6, "Mn–Zn": 2.6}, "neighbours": {"Mn": "4 Zn at 2.60 Å, 4 Ga at 2.60 Å and 6 Cu at 3.00 Å", "Cu": "4 Zn at 2.60 Å, 4 Ga at 2.60 Å and 6 Mn at 3.00 Å", "Zn": "4 Cu at 2.60 Å, 4 Mn at 2.60 Å and 6 Ga at 3.00 Å", "Ga": "4 Mn at 2.60 Å, 4 Cu at 2.60 Å and 6 Zn at 3.00 Å"}, "lowest_mixture_of_other_formulas": [{"formula": "Cu5Zn8", "space_group": "I-43m", "share_of_atoms": 0.406, "formation_energy_eV_per_atom": -0.126, "structure_is_from": "the Materials Project"}, {"formula": "MnGa", "space_group": "P4/mmm", "share_of_atoms": 0.312, "formation_energy_eV_per_atom": -0.236, "structure_is_from": "the Materials Project"}, {"formula": "MnCuGa", "space_group": "P6_3/mmc", "share_of_atoms": 0.281, "formation_energy_eV_per_atom": -0.19, "structure_is_from": "Alexandria"}], "energy_above_that_mixture_meV_per_atom": 82}, "notes_on_the_results": {"notes": ["The formation energy is relative to antiferromagnetic δ-Mn (lower in r²SCAN than its usual form), fcc Cu, hcp Zn and α-Ga."]}, "run_times": {"relaxation_and_ground_state": ["The learned potential PET-OMat, first guess at the structure, which DFT may not use (4 atoms): 14 s on 4 vCPUs (AMD EPYC).", "r²SCAN single point, 9 runs (spin-polarised): from 8 s (4 atoms, 6×6×6 k-mesh) to 60 s (16 atoms, 216 k-points, light settings) on 4 vCPUs (Intel Xeon), summing to 4.3 min.", "r²SCAN single point, 2 runs (16 atoms, spin-polarised): 27 s (392 k-points) and 60 s (1,024 k-points) on 16 vCPUs (Intel Xeon).", "r²SCAN relaxation (4 atoms, 9×9×9 k-mesh, spin-polarised, 4 steps): 11 s on 4 vCPUs (Intel Xeon).", "r²SCAN relaxation, 9 runs (spin-polarised): from 13 s (8 atoms, 384 k-points, 5 steps) to 3.2 min (16 atoms, 196 k-points, 14 steps) on 16 vCPUs (Intel Xeon), summing to 8.4 min.", "r²SCAN single point with band energies (4 atoms, 16×16×16 k-mesh, bands at 145 k-points, spin-polarised): 42 s on 4 vCPUs (Intel Xeon).", "Together these used 3.0 vCPU-hours."]}}